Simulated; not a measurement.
{"material": "amorphous SiO₂/largely crystalline HfO₂ with an oxide layer of 75% V and 25% Zr", "family": "dipole layers between amorphous silica and largely crystalline hafnia", "design": {"dopant": "Zr", "codopant": "V", "share": 75}, "added_cations_1e14_per_cm2": {"V": 5.44, "Zr": 1.81}, "method": "Learned potentials made this structure. NEP89 quenched the two films, and PET-MAD relaxed them, and then, with every mass set to 25 u, melted the middle of the stack at 5000 K, held it at 3200 K for 4.5 ps, cooled it to 1400 K in 9 ps and then to 100 K, and relaxed it. r²SCAN at 500 eV (PAW, Γ point, dipole correction) then relaxed it for up to 12 steps, towards 0.12 eV/Å. Atoms tagged 0 stayed where the potentials put them, and those tagged 2 moved as one body. The undoped stacks' and crystalline oxides' values were calculated beforehand in the DFT code, with the same PAW files. A threshold shift is the vacuum step of a blank, which is the same stack with a layer of HfO₂, less this stack's.", "check_against_measurements": "This method missed its check: for six elements, differences between mean shifts were 0.32 V off, where 0.25 was allowed and predicting no change gives 0.44. That supports a large change's direction, and not its size. The other quantities are unchecked. No measured shift was compared for V. No measured shift was compared for Zr.", "limits": "There is no silicon channel, gate metal or fixed charge, and the layer was put at the interface by hand. The potentials have no explicit long-range electrostatics. PET-MAD's energies favour large dipoles more than r²SCAN's do, so it probably exaggerates differences between layers. The slab's free faces can set its gap. The melt's height is fixed by an assumed volume for each oxide, which the added thickness mostly repeats.", "note": "This is one small glass. Its step scatters from glass to glass by 0.6 to 1.2 V, depending on the layer, so only the mean of many is a prediction. A state's shares are as the DFT code divides it among the atoms, and another division would give other shares.", "zero_of_the_shifts": "The blank only adds HfO₂ to HfO₂, which should shift nothing, yet its vacuum step lies 0.26 ± 0.05 V from that of the stack with no layer, for an unknown cause. So the zero of these shifts is unsure by about that much, and those from the blank were mostly more negative than the measured ones. This layer's mean shift is negative from the blank and positive from the stack with no layer, so the calculation doesn't show which way it moves a threshold.", "threshold_shift_of_all_cells_V": {"mean": -0.141, "standard_error": 0.065, "cells": 125, "mean_from_the_stack_with_no_layer": 0.126}, "r2SCAN": {"vacuum_step_hafnia_less_silica_eV": -1.55, "slab_gap_eV": 1.839, "highest_filled_state_shares": {"O": 0.95, "Si": 0.0, "Hf": 0.04, "V": 0.0, "Zr": 0.0}, "lowest_empty_state_shares": {"O": 0.22, "Si": 0.0, "Hf": 0.03, "V": 0.75, "Zr": 0.0}, "threshold_shift_V": 0.049, "largest_force_left_eV_per_angstrom": 0.102, "dopants": {"V": {"effective_coordination_number": 4.16, "oxygen_bond_angstrom": 1.749, "share_of_its_oxygens_on_Si": 0.2, "share_of_its_oxygens_on_Hf": 0.56}, "Zr": {"effective_coordination_number": 4.91, "oxygen_bond_angstrom": 2.057, "share_of_its_oxygens_on_Si": 0.5, "share_of_its_oxygens_on_Hf": 0.17}}, "Si_O_Si_bridges": 43, "oxygens_on_one_Si": 10, "O_O_bonds": 0}, "structure_from_the_learned_potentials": {"cell_angstrom": [10.5, 10.5, 30.0], "elements": "O Si O O O O Si O O O Si O O O Si O O Si O Si O Si O O O Si O Si Si O Si Si O O O O Si O O O O O Si O O O O O Si Si Si Si O O O O O O O O Si O O Si Si Si O O Si O Si O O Hf O Hf Hf Hf Hf O Hf O Hf Hf O O Hf O Hf O Hf O Hf O O Hf O O O Hf O Hf O O O O O O O O O O Hf O O O O O O O O O O O Hf Hf Hf O Hf O O Hf O O O O Hf O Hf O Hf O O O O V O O O V O V O O V V O V O O O O O O O Zr O O O O Zr", "tags": "010100001001101001000101011101000010001111011110110101011011111010010011112211221221121212112222111112212221122121222111122212211112121112222121111111111111111111111111111", "positions_angstrom": [[2.121, 7.28, 5.358], [6.843, 9.019, 9.978], [10.264, 1.556, 8.093], [5.665, 1.869, 10.968], [2.691, 8.242, 7.847], [8.355, 8.876, 6.912], [4.831, 10.38, 6.241], [0.05, 10.174, 6.132], [8.858, 5.311, 11.094], [6.27, 8.581, 8.48], [0.687, 0.964, 6.869], [3.01, 8.688, 11.472], [1.298, 2.365, 10.064], [10.127, 7.461, 5.729], [1.832, 7.606, 11.525], [0.096, 8.623, 8.145], [5.405, 4.219, 6.507], [5.838, 5.1, 10.202], [1.073, 3.748, 7.697], [0.381, 2.865, 8.852], [3.674, 9.359, 5.663], [8.472, 3.876, 10.386], [3.021, 3.514, 5.834], [0.517, 8.163, 12.317], [0.8, 4.905, 5.374], [5.195, 4.461, 13.034], [0.991, 3.873, 12.177], [4.202, 1.31, 11.338], [0.868, 6.426, 5.941], [6.999, 4.068, 9.762], [1.425, 3.586, 6.122], [3.498, 0.993, 8.464], [4.831, 1.484, 5.767], [4.603, 10.494, 7.834], [7.382, 0.033, 10.338], [6.742, 6.724, 6.75], [9.913, 8.779, 6.682], [4.023, 2.496, 8.066], [3.474, 0.692, 10.024], [1.182, 7.366, 16.52], [0.052, 6.327, 14.152], [8.136, 8.025, 10.258], [6.857, 8.356, 6.994], [4.857, 4.569, 11.411], [4.651, 8.295, 13.51], [9.647, 3.76, 9.321], [7.406, 3.319, 15.683], [1.055, 6.288, 7.56], [5.416, 7.27, 14.495], [8.053, 6.721, 11.239], [1.317, 7.613, 8.45], [9.899, 7.713, 13.384], [0.813, 2.128, 5.719], [2.386, 6.34, 12.357], [2.126, 0.716, 7.612], [4.357, 0.148, 12.449], [3.152, 2.4, 11.881], [6.137, 9.443, 5.998], [8.337, 2.444, 11.144], [1.403, 7.252, 10.01], [4.442, 9.067, 12.109], [0.878, 1.268, 12.574], [2.511, 5.586, 15.516], [5.452, 5.758, 7.121], [7.166, 1.319, 11.36], [3.242, 7.932, 6.329], [4.287, 6.706, 6.514], [5.604, 8.81, 11.02], [4.372, 2.923, 6.523], [5.309, 5.519, 8.727], [1.54, 2.45, 11.655], [8.523, 7.254, 12.69], [4.247, 0.059, 21.03], [0.84, 8.138, 18.534], [2.528, 3.333, 22.621], [4.278, 4.748, 23.107], [3.535, 2.891, 15.713], [8.963, 5.824, 19.57], [4.278, 9.995, 23.121], [6.032, 5.86, 22.827], [5.879, 6.152, 20.606], [9.526, 3.33, 22.625], [0.778, 4.745, 23.107], [3.583, 9.108, 19.63], [3.478, 0.942, 16.617], [2.527, 0.608, 22.825], [6.833, 3.607, 17.532], [4.276, 8.621, 24.592], [9.678, 2.377, 20.635], [7.774, 3.372, 24.58], [2.691, 1.666, 20.8], [6.318, 3.353, 13.326], [9.528, 2.079, 24.209], [2.527, 8.581, 22.637], [4.274, 3.376, 24.578], [0.779, 9.993, 23.121], [7.349, 9.786, 20.538], [2.204, 3.462, 19.813], [0.749, 1.304, 21.148], [1.27, 0.999, 17.577], [5.713, 9.799, 16.142], [7.78, 4.745, 23.11], [0.777, 6.179, 24.638], [4.742, 7.686, 20.205], [4.278, 0.936, 24.637], [6.025, 3.335, 22.623], [6.025, 8.583, 22.637], [10.448, 2.23, 18.603], [0.246, 9.856, 17.845], [0.778, 0.935, 24.639], [0.78, 3.374, 24.578], [7.944, 9.397, 17.8], [2.528, 7.326, 24.216], [4.306, 4.974, 20.949], [7.783, 6.179, 24.641], [9.528, 0.602, 22.83], [6.03, 0.608, 22.827], [7.743, 5.296, 21.062], [9.508, 8.05, 19.697], [9.559, 8.799, 14.513], [10.215, 4.275, 20.295], [9.529, 5.858, 22.823], [9.526, 8.579, 22.636], [4.278, 6.18, 24.636], [4.015, 4.127, 19.087], [7.776, 9.993, 23.123], [6.028, 2.083, 24.208], [0.065, 4.724, 16.471], [0.804, 4.102, 18.405], [5.909, 4.902, 18.959], [7.233, 7.156, 19.263], [2.529, 2.084, 24.206], [2.92, 8.265, 17.822], [2.526, 5.86, 22.822], [9.012, 7.014, 16.575], [7.736, 0.667, 15.347], [6.05, 1.004, 20.044], [7.778, 0.934, 24.642], [9.529, 7.326, 24.216], [0.778, 8.621, 24.592], [6.03, 7.328, 24.218], [8.481, 4.475, 18.25], [7.773, 8.62, 24.594], [6.421, 1.685, 18.004], [7.776, 1.927, 20.433], [0.445, 1.822, 14.242], [5.352, 1.785, 15.269], [2.127, 3.015, 17.23], [4.534, 7.101, 15.907], [3.018, 6.714, 16.718], [2.489, 0.584, 19.138], [7.971, 8.722, 19.335], [4.747, 3.725, 17.08], [1.708, 3.024, 14.622], [5.165, 0.538, 16.994], [6.962, 2.031, 14.52], [1.758, 8.609, 20.15], [10.371, 6.304, 15.983], [6.847, 7.842, 14.935], [0.329, 6.108, 18.726], [5.093, 10.249, 18.602], [5.611, 5.88, 13.713], [0.681, 0.803, 15.597], [6.507, 6.322, 11.028], [4.589, 2.391, 19.993], [1.852, 4.938, 13.596], [7.198, 0.999, 12.951], [9.484, 2.475, 14.217], [3.835, 4.063, 13.888], [2.97, 5.628, 18.059], [7.994, 9.198, 15.719]]}, "structure_after_r2SCAN": {"cell_angstrom": [10.5, 10.5, 30.0], "elements": "O Si O O O O Si O O O Si O O O Si O O Si O Si O Si O O O Si O Si Si O Si Si O O O O Si O O O O O Si O O O O O Si Si Si Si O O O O O O O O Si O O Si Si Si O O Si O Si O O Hf O Hf Hf Hf Hf O Hf O Hf Hf O O Hf O Hf O Hf O Hf O O Hf O O O Hf O Hf O O O O O O O O O O Hf O O O O O O O O O O O Hf Hf Hf O Hf O O Hf O O O O Hf O Hf O Hf O O O O V O O O V O V O O V V O V O O O O O O O Zr O O O O Zr", "tags": "010100001001101001000101011101000010001111011110110101011011111010010011112211221221121212112222111112212221122121222111122212211112121112222121111111111111111111111111111", "positions_angstrom": [[2.121, 7.28, 5.358], [6.876, 9.0, 9.957], [10.264, 1.556, 8.093], [5.687, 1.802, 10.951], [2.691, 8.242, 7.847], [8.355, 8.876, 6.912], [4.831, 10.38, 6.241], [0.05, 10.174, 6.132], [8.839, 5.284, 11.134], [6.27, 8.581, 8.48], [0.687, 0.964, 6.869], [3.055, 8.667, 11.432], [1.356, 2.346, 10.007], [10.127, 7.461, 5.729], [1.844, 7.63, 11.502], [0.096, 8.623, 8.145], [5.405, 4.219, 6.507], [5.84, 5.077, 10.186], [1.073, 3.748, 7.697], [0.381, 2.865, 8.852], [3.674, 9.359, 5.663], [8.477, 3.861, 10.394], [3.021, 3.514, 5.834], [0.539, 8.221, 12.288], [0.8, 4.905, 5.374], [5.176, 4.392, 12.995], [1.0, 3.856, 12.087], [4.225, 1.25, 11.333], [0.868, 6.426, 5.941], [7.017, 4.062, 9.744], [1.425, 3.586, 6.122], [3.498, 0.993, 8.464], [4.831, 1.484, 5.767], [4.603, 10.494, 7.834], [7.438, 0.002, 10.312], [6.742, 6.724, 6.75], [9.913, 8.779, 6.682], [4.023, 2.496, 8.066], [3.489, 0.654, 10.018], [1.11, 7.289, 16.376], [-0.018, 6.332, 14.044], [8.146, 7.965, 10.17], [6.857, 8.356, 6.994], [4.855, 4.522, 11.375], [4.672, 8.205, 13.468], [9.669, 3.766, 9.349], [7.442, 3.356, 15.616], [1.055, 6.288, 7.56], [5.438, 7.186, 14.457], [8.044, 6.705, 11.2], [1.317, 7.613, 8.45], [9.886, 7.756, 13.309], [0.813, 2.128, 5.719], [2.365, 6.35, 12.33], [2.126, 0.716, 7.612], [4.385, 0.098, 12.457], [3.16, 2.327, 11.886], [6.137, 9.443, 5.998], [8.344, 2.422, 11.129], [1.396, 7.25, 10.006], [4.482, 9.023, 12.094], [0.82, 1.27, 12.485], [2.458, 5.53, 15.421], [5.452, 5.758, 7.121], [7.195, 1.275, 11.338], [3.242, 7.932, 6.329], [4.287, 6.706, 6.514], [5.666, 8.795, 11.028], [4.372, 2.923, 6.523], [5.309, 5.519, 8.727], [1.565, 2.429, 11.597], [8.506, 7.33, 12.611], [4.072, -0.03, 20.823], [0.719, 8.104, 18.351], [2.33, 3.178, 22.413], [4.08, 4.592, 22.899], [3.472, 2.865, 15.599], [8.885, 5.797, 19.528], [4.08, 9.839, 22.913], [5.834, 5.704, 22.619], [5.718, 6.094, 20.454], [9.329, 3.174, 22.417], [0.58, 4.589, 22.899], [3.514, 9.082, 19.354], [3.414, 0.9, 16.378], [2.33, 0.452, 22.617], [6.751, 3.606, 17.436], [4.079, 8.465, 24.384], [9.524, 2.314, 20.438], [7.576, 3.216, 24.372], [2.522, 1.566, 20.611], [6.288, 3.271, 13.285], [9.331, 1.923, 24.001], [2.329, 8.426, 22.429], [4.077, 3.22, 24.37], [0.581, 9.837, 22.913], [7.242, 9.745, 20.483], [2.065, 3.39, 19.649], [0.57, 1.196, 20.907], [1.102, 0.983, 17.401], [5.68, 9.757, 15.939], [7.582, 4.59, 22.903], [0.58, 6.024, 24.43], [4.623, 7.631, 19.931], [4.081, 0.781, 24.43], [5.827, 3.179, 22.415], [5.828, 8.427, 22.43], [10.292, 2.218, 18.4], [0.098, 9.816, 17.635], [0.581, 0.78, 24.431], [0.583, 3.218, 24.37], [7.796, 9.402, 17.762], [2.33, 7.171, 24.008], [4.131, 4.921, 20.763], [7.586, 6.023, 24.433], [9.33, 0.446, 22.622], [5.832, 0.452, 22.619], [7.56, 5.158, 20.878], [9.438, 8.052, 19.571], [9.542, 8.806, 14.468], [10.131, 4.222, 20.206], [9.332, 5.702, 22.615], [9.328, 8.423, 22.428], [4.08, 6.025, 24.428], [3.887, 4.038, 18.935], [7.579, 9.837, 22.915], [5.831, 1.928, 24.0], [-0.057, 4.731, 16.331], [0.682, 4.078, 18.279], [5.776, 4.867, 18.816], [7.159, 7.123, 19.213], [2.331, 1.928, 23.999], [2.826, 8.265, 17.558], [2.329, 5.704, 22.614], [8.967, 7.107, 16.574], [7.757, 0.661, 15.35], [5.904, 0.96, 19.865], [7.581, 0.778, 24.434], [9.332, 7.17, 24.008], [0.58, 8.465, 24.384], [5.832, 7.173, 24.01], [8.402, 4.489, 18.175], [7.576, 8.464, 24.386], [6.319, 1.688, 17.864], [7.628, 1.897, 20.213], [0.311, 1.854, 14.105], [5.404, 1.792, 15.25], [2.043, 3.001, 17.097], [4.551, 6.98, 15.85], [2.985, 6.678, 16.612], [2.361, 0.565, 18.891], [7.874, 8.689, 19.274], [4.658, 3.705, 16.946], [1.576, 3.026, 14.534], [5.119, 0.539, 16.735], [7.097, 2.03, 14.471], [1.685, 8.618, 19.911], [10.253, 6.312, 15.874], [6.874, 7.755, 14.894], [0.249, 6.071, 18.632], [5.019, 10.251, 18.387], [5.636, 5.787, 13.689], [0.51, 0.804, 15.413], [6.496, 6.298, 11.023], [4.442, 2.321, 19.856], [1.791, 4.948, 13.529], [7.248, 0.936, 12.925], [9.301, 2.461, 14.042], [3.787, 4.017, 13.808], [2.9, 5.635, 17.959], [7.974, 9.15, 15.693]]}, "run_times": ["melt and quench of 2 cells with the learned potential PET-MAD, 64 runs (171 atoms): 2,370 to 6,006 s each on 4 vCPUs (AMD EPYC, Intel Xeon).", "r²SCAN relaxation, 128 runs (171 atoms): 114 to 1,258 s each on 16 vCPUs (AMD EPYC, Intel Xeon).", "HSE06 single point, 3 runs (171 atoms): 1,173 to 1,382 s each on 16 vCPUs (Intel Xeon)."]}